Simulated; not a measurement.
{"formula": "AgAlTeSe", "space_group": "Cc", "property": "surface energy and band edges", "of": {"face": "(1 1 0)", "terminations": ["Ag, with Te at 0.65 Å beneath it as cut", "Te, with Al at 0.66 Å beneath it as cut"]}, "method": {"name": "r²SCAN+rVV10 on a slab, with HSE06 for the band edges that are marked so", "program": "dft", "known_error": "In our tests on ten faces, ionisation energies were on average 0.4 eV off in HSE06 and 0.8 in r²SCAN, and up to 1.1 and 1.7 too low (MgO), and seven faces' affinities 0.3 and 0.4 eV off on average, and up to 0.9 and 1.2; the surface energy is untested."}, "notes": ["The cut breaks 5.0 Ag–Te (2.78 Å), 2.5 Ag–Se (2.65 Å) and 2.5 Al–Te (2.61 Å) bonds per nm², for the two new faces together.", "The slab's two sides differ, so its energy and stress are their means, and any pair of numbers is in the order of the terminations.", "The slab is bare and stoichiometric. A learned potential (PET-OMat) chose its cut and starting positions, from which r²SCAN+rVV10 relaxed it, with its middle held. A reconstruction may have been missed.", "The values leave out spin–orbit coupling.", "The remaining notes are on the crystal's structure and ground state.", "r²SCAN+rVV10 puts Cu's and Ag's filled d levels too high, so such a compound's gap is typically 0.6 to 1.1 eV too narrow, and can close."], "caution": "Some of these results are doubtful; see the notes after them.", "values": {"mean_surface_energy_J_per_m2": 0.47, "ionisation_energy_eV": [5.47, 5.69], "electron_affinity_eV": [3.79, 4.02], "ionisation_energy_hse06_eV": [5.76, 6.01], "electron_affinity_hse06_eV": [3.62, 3.87], "mean_tensile_surface_stress_averaged_over_directions_N_per_m": 0.4, "outer_atoms_move_out_from_slab_middle_A": [{"Ag": -1.06}, {"Te": -0.01}]}, "structure": {"cell": {"a": 8.705, "b": 8.71, "c": 7.09, "beta": 126.13}, "sites": [["Ag", "4a", 0, 0.1357, 0], ["Al", "4a", 0.023, 0.3859, 0.4986], ["Te", "4a", 0.1528, 0.1362, 0.7495], ["Se", "4a", 0.1247, 0.3927, 0.2487]], "relaxed_in": "r²SCAN+rVV10", "starting_structure": "a calculated one from the Open Quantum Materials Database", "slab": {"atoms": 32, "thickness_A": 21.9, "surface_cell": {"a": 6.16, "b": 7.09, "gamma": 114.6}}}, "ground_state": {"method": "r²SCAN+rVV10", "program": "dft", "energy_above_hull_meV_per_atom": 25, "magnetic_order": "none"}, "notes_on_the_results": {"notes": ["Relaxing forms new Ag–Ag bonds of 2.91 Å.", "It moves Ag atoms by up to 1.3 Å, so the values are of a face that has rearranged, and may no longer end as it was cut.", "Another cut of this face gives 0.48 J/m², as the mean of its two sides."]}, "run_times": {"this_property": ["The learned potential PET-OMat, first guess at the structure, which DFT may not use (8 atoms): 10 s on 4 vCPUs (AMD EPYC).", "The learned potential PET-OMat, screening and relaxations of candidate slabs, 3 runs (at most 128 atoms): from 54 s (1 face) to 3.2 min (14 faces) on 16 vCPUs (Intel Xeon), summing to 5.0 min.", "r²SCAN+rVV10 relaxation in a fixed cell, 12 runs (9 k-points, cell with vacuum): from 21 s (24 atoms, 6 steps) to 44 s (32 atoms, 5 steps) on 16 vCPUs (AMD EPYC), summing to 6.5 min.", "r²SCAN+rVV10 single point, 11 runs: from 12 s (8 atoms, 54 k-points) to 45 s (24 atoms, 9 k-points, cell with vacuum) on 4 vCPUs (AMD EPYC), summing to 4.6 min.", "r²SCAN+rVV10 single point, 14 runs (cell with vacuum): from 16 s (24 atoms, 12 k-points) to 30 s (32 atoms, 12 k-points) on 16 vCPUs (AMD EPYC), summing to 5.0 min.", "r²SCAN+rVV10 single point with band energies, 6 runs (bands at 20 k-points, cell with vacuum): from 44 s (32 atoms, 12 k-points) to 64 s (40 atoms, 9 k-points) on 16 vCPUs (AMD EPYC), summing to 5.3 min.", "r²SCAN+rVV10 single point with band energies, 2 runs (8 atoms, bands at 1 k-point): 7 s (32 k-points) and 9 s (48 k-points) on 4 vCPUs (AMD EPYC).", "HSE06 single point with band energies (8 atoms, 48 k-points, bands at 3 k-points): 20 s on 16 vCPUs (AMD EPYC).", "HSE06 single point, 6 runs (24 atoms, 4 k-points, cell with vacuum): 28 to 34 s each on 16 vCPUs (AMD EPYC), summing to 3.1 min.", "Together these used 7.1 vCPU-hours.", "These runs were for 6 cuts of its faces together."]}}